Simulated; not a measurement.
{"property": "core-level binding energies and their shifts (XPS)", "surface": "bare TiN(100)", "species": "SF6 (sulfur hexafluoride), after a reaction on the surface. It is split into F2S (with no bond to the surface) and 4 × F (bonded to the surface's Ti). Within the adsorbate 4 S–F bonds opened.", "series": ["Core levels of the products of the adsorption of fluorinating gases on bare TiN(100), changing the gas", "Core levels of the products of the adsorption of compounds of S on bare TiN(100), changing the ligands", "Core levels of the products of the adsorption of the compounds MF6 on bare TiN(100), changing the central atom M", "Core levels of the products of the adsorption of SF6 on the metals, nitrides and oxides that meet in selective deposition, changing the surface"], "slab": "The slab was cut from the bulk crystal, with 4 atomic layers. The lowest 2 are held at the bulk's places. Here its cell has 52 Ti, 52 N, S and 6 F in all, on 1.16 nm², which makes 0.86 of the added species per nm².", "definition": "A binding energy is the energy that takes one electron out of that atom's core shell, with the other electrons relaxed and the nuclei held, as in the main line of an X-ray photoelectron spectrum (XPS). It counts from the Fermi level. For a shift from a gas, the clean face's work function is added. A shift is this line less the other, so that a positive one is a higher binding energy. Its initial-state part is the change in the depth of the shell's Kohn–Sham level without a hole, and its final-state part is the rest, which is negative where the hole is better screened. Satellites, multiplets and vibrations are left out.", "method": "Plane-wave PAW DFT in VASP 6.6.1, in r²SCAN, RPBE and PBEsol, all on that one structure, with a cutoff of 450 eV, real-space projectors, Gaussian smearing of 0.15 eV, a Γ-centred 3×3 mesh, and the Coulomb kernel cut off across the vacuum. The PAW files are Ti_sv, N_GW, S_GW and F. Each energy is the difference of two self-consistent total energies, with and without the hole (ΔSCF). The hole is spherical and has no spin, and the rest of the core is frozen. The runs have no spin. The electron goes to the Fermi level. Our own classical correction, for a charge and its mirror image with the calculated dipole, takes out the repulsion of the hole's periodic images. Charges are Bader's, from critic2, and count the hole's own. They're only a rough guide to a shift, since a hole makes its atom's basin swell, and the border between two atoms of one element moves easily. So a species' gain of Bader electrons overstates what the hole draws from the slab, most of all where its atom is bonded to the surface. A bond here is a distance within about 0.4 Å of the sum of two covalent radii.", "scale": "The calculation gives only differences, so each functional is made to match one measured line of each element, which no shift depends on: F 1s at 694.31 eV in HF gas (as given by Beach, 1985); S 2p3/2 at 170.2 eV in H2S gas (as given by Jolly, 1980); Ti 2p3/2 at 453.8 eV from the Fermi level in titanium (as given by the X-Ray Data Booklet); N 1s at 405.52 eV in NH3 gas (as given by Jana and Herbert, 2023).", "known_errors": "Our lab check was on faces of metals, clean and with atoms or small molecules. r²SCAN missed 19 measured shifts of the substrate's own top atoms by 0.07 eV on average, or 20% of their mean size (RPBE by 0.06 eV and PBEsol by 0.06 eV), and by 0.1 at most, and had the right sign in 15 of the 15 of 0.2 eV or more. It missed 34 binding energies by 0.20 eV on average, or 0.05% (RPBE by 0.26 eV and PBEsol by 0.27 eV), and by 0.7 at most. In a change of those from one species or surface to another it missed by 0.29 eV, or 23% of the changes' mean size. That met our own marks. It had no case like this one, with such a species on this sort of substrate, so these values' errors may be larger. The scale of Ti is set in a metallic crystal, and carries over to other materials less well. On such scales r²SCAN's binding energies of gases were off from measurements by -0.1 to +0.1 eV for Sn, -1.2 to -0.3 eV for Ti, -1.1 to -0.3 eV for Cr, +0.3 to +0.4 eV for Fe and +0.2 to +0.9 eV for Co (at most 0.3%), and no other element was tested. A distance between such a line and another element's has that error too, and shifts between like compounds should be surer. On the molecules by which we chose the PAW files, r²SCAN's shifts differed on average from those of all-electron PySCF, whose whole core relaxes, by 0.03 eV for F (3%; 8 molecules; 0.01 eV in the final-state part alone), 0.29 eV for S (6%; 6 molecules; 0.05 eV in the final-state part alone), 0.09 eV for Ti (3%; 3 molecules; 0.10 eV in the final-state part alone) and 0.04 eV for N (1%; 8 molecules; 0.02 eV in the final-state part alone). In tests on Al, Cu or Ru, a line moved by 0.02 eV on average and 0.07 at most with the holes twice as far apart, at the same coverage (6 holes, in PBEsol); by 0.01 eV on average and 0.02 at most with a finer k-mesh (6 holes, in PBEsol); by 0.04 eV on average and 0.14 at most with a cutoff of 600 eV and exact projectors (6 holes, in r²SCAN). At the top of a tall species the holes' distance moved one by 0.11 eV. No thicker slab of a metal was tested. No shift of a surface species from a free molecule was checked against measurements, and such a one also has the error of the face's vacuum level. The lines are for this coverage, and include the field of the species in the other cells. In three PBEsol tests outside metals, a quarter of the coverage moved a line by 0.14 to 0.37 eV, or 14 to 27% of the species' change to the vacuum level. A line also depends on its structure: bonds 0.02 Å shorter moved one molecule's Hf 4f by 0.22 eV.", "substrate": {"about": "Its own lines are of a hole in a supercell of 128 atoms of the bulk crystal, at the slab's calculated lattice. The scales' crystals have lattices of their own, so even a pure metal's line can differ a little from the one that sets its scale.", "binding_energy_eV": {"Ti 2p3/2": {"r²SCAN": 454.73, "RPBE": 454.75, "PBEsol": 454.76}, "N 1s": {"r²SCAN": 397.22, "RPBE": 397.22, "PBEsol": 397.43}}, "clean_face's_work_function_eV": {"r²SCAN": 2.71, "RPBE": 2.63, "PBEsol": 2.91}, "work_function_with_the_species_in_r²SCAN_eV": 5.13}, "lines": [{"line": "F 1s", "atom": "F1", "which_is": "F, bonded to Ti of the surface", "atoms_like_it_with_itself": 4, "bond_lengths_ang": {"surface Ti": [1.79]}, "height_over_the_clean_face's_outermost_heavy_atom_ang": 1.9, "binding_energy_eV": {"r²SCAN": 683.74, "RPBE": 683.67, "PBEsol": 683.72}, "shifts": [{"from": "free SF6's F bonded to S", "eV": {"r²SCAN": -8.43, "RPBE": -8.3, "PBEsol": -8.17}, "initial-state_part_in_r²SCAN_eV": -4.63, "final-state_part_in_r²SCAN_eV": -3.8}], "in_r²SCAN": {"bader_charge_without_and_with_the_hole_e": [-0.65, 0.01], "species'_gain_of_bader_electrons_with_the_hole": 0.44, "correction_for_the_hole's_images_already_included_eV": -0.03}}, {"line": "S 2p3/2", "atom": "S2", "which_is": "S in F2S (which has no bond to the surface), bonded to 2 F", "atoms_like_it_with_itself": 1, "bond_lengths_ang": {"F": [1.61, 1.61]}, "height_over_the_clean_face's_outermost_heavy_atom_ang": 4.1, "doubt": "The hole draws much of an electron from the slab, although its species has no bond to the surface. That state may be weak in a spectrum, whose main line would then lie higher.", "binding_energy_eV": {"r²SCAN": 164.82, "RPBE": 164.67, "PBEsol": 164.69}, "shifts": [{"from": "free SF6's S bonded to 6 F", "eV": {"r²SCAN": -12.56, "RPBE": -12.26, "PBEsol": -11.98}, "initial-state_part_in_r²SCAN_eV": -9.84, "final-state_part_in_r²SCAN_eV": -2.72}], "in_r²SCAN": {"bader_charge_without_and_with_the_hole_e": [1.35, 1.09], "species'_gain_of_bader_electrons_with_the_hole": 0.89, "correction_for_the_hole's_images_already_included_eV": -0.03}}, {"line": "F 1s", "atom": "F3", "which_is": "F in F2S (which has no bond to the surface), bonded to S", "atoms_like_it_with_itself": 2, "bond_lengths_ang": {"S": [1.61]}, "height_over_the_clean_face's_outermost_heavy_atom_ang": 5.2, "doubt": "The hole draws much of an electron from the slab, although its species has no bond to the surface. That state may be weak in a spectrum, whose main line would then lie higher.", "binding_energy_eV": {"r²SCAN": 686.1, "RPBE": 686.0, "PBEsol": 686.03}, "shifts": [{"from": "free SF6's F bonded to S", "eV": {"r²SCAN": -6.07, "RPBE": -5.96, "PBEsol": -5.86}, "initial-state_part_in_r²SCAN_eV": -3.41, "final-state_part_in_r²SCAN_eV": -2.66}], "in_r²SCAN": {"bader_charge_without_and_with_the_hole_e": [-0.66, -0.01], "species'_gain_of_bader_electrons_with_the_hole": 0.78, "correction_for_the_hole's_images_already_included_eV": -0.16}}, {"line": "Ti 2p3/2", "atom": "Ti4", "which_is": "surface Ti bonded to 5 N, and to F of the species", "atoms_like_it_with_itself": 4, "bond_lengths_ang": {"N": [2.13, 2.13, 2.13, 2.14, 2.27], "species F": [1.79]}, "height_over_the_clean_face's_outermost_heavy_atom_ang": 0.1, "binding_energy_eV": {"r²SCAN": 455.67, "RPBE": 455.58, "PBEsol": 455.56}, "shifts": [{"from": "the substrate's own line", "eV": {"r²SCAN": 0.94, "RPBE": 0.83, "PBEsol": 0.81}, "initial-state_part_in_r²SCAN_eV": 0.81, "final-state_part_in_r²SCAN_eV": 0.13}], "in_r²SCAN": {"bader_charge_without_and_with_the_hole_e": [2.05, 1.69], "correction_for_the_hole's_images_already_included_eV": 0.0}}], "agreement_of_the_functionals": {"shifts_whose_sign_they_agree_on": 4, "shifts_whose_sign_they_disagree_on": 0, "their_mean_span": "0.30 eV, or 4% of the shifts' mean size"}, "clean_face's_top_atoms'_binding_energies_in_r²SCAN_eV": ["Ti bonded to 5 N, 0.2 Å deep: 454.80", "Ti bonded to 6 N, 2.2 Å deep: 454.55"], "structure": {"about": "In Å, with z along the outward normal. The atoms with lines are numbered, and the rest of the species and the slab's nearest atoms follow.", "cell_ang": [[10.77, 0.0, 0.0], [0.0, 10.77, 0.0], [0.0, 0.0, 22.0]], "atoms": ["F1 0.00 0.00 0.00", "S2 -0.40 2.17 2.21", "F3 -1.09 1.17 3.27", "Ti4 -2.48 1.75 -1.78", "F -0.80 4.33 0.00", "F -2.55 1.70 0.00", "F 0.29 3.17 3.26", "F 1.75 2.63 0.00", "Ti 0.01 0.09 -1.78", "Ti 1.68 2.58 -1.78", "Ti -0.82 4.24 -1.78", "N -4.56 1.33 -2.00", "N -2.90 3.83 -2.01", "N -0.40 2.17 -2.01", "N -2.07 -0.33 -2.02", "N -2.47 1.75 -4.05", "N -7.01 3.00 -2.00", "N -1.23 -4.44 -2.00", "N 0.43 -1.99 -2.00", "N 1.26 -6.10 -2.02", "N 2.09 0.50 -2.01", "Ti -4.14 -0.73 -2.10", "Ti -4.95 3.41 -2.10", "Ti -2.04 -0.28 -4.11", "Ti -4.52 1.34 -4.11", "Ti -2.85 3.80 -4.11", "Ti -0.40 2.17 -4.08", "Ti 0.84 -4.05 -2.10", "Ti -1.65 -2.39 -2.10", "Ti -7.43 5.07 -2.10"]}, "run_times": ["the ground state of a slab in VASP, in PBEsol and then RPBE and then r²SCAN (111 atoms): 2,188 s on 16 vCPUs (AMD EPYC).", "a core hole of a slab in VASP, in PBEsol and then RPBE and then r²SCAN, 4 runs (111 atoms): 2,679 to 5,073 s each on 16 vCPUs (AMD EPYC, Intel Xeon)."]}